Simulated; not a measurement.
{"formula": "Cs2Pd3Te4", "space_group": "Fmmm", "property": "relaxed structure and formation energy", "method": {"name": "r²SCAN+rVV10", "program": "dft"}, "notes": ["A learned potential took the relaxation's first steps, and DFT finished it. No distortion of lower symmetry was looked for, except any that an order of spins or orbitals brings, so the crystal may be unstable against one.", "The values with spin–orbit coupling rest on a further run, with no atom moved. All the others leave it out.", "The hull is built from a list of measured and predicted phases of these elements, in the same method. Most of those were relaxed by a learned potential and then loosely by DFT, which in a few left the potential's cell as it was.", "In our tests the cohesive energies of 22 transition metals missed by 0.4 eV per atom on average, and a compound carries its elements' errors in proportion.", "A label such as Pd1 counts that element's sites, in the structure's order.", "The formation energy is relative to bcc Cs, fcc Pd (ferromagnetic in r²SCAN+rVV10, unlike the real metal; the moments lower that metal by about 10 meV per Pd atom) and trigonal Te.", "Our list of phases has no other structure of this formula, so none was compared.", "Without spin–orbit coupling, a narrow gap in r²SCAN+rVV10 of a compound of Sb, Te, Hg or Tl can be too wide as well as too narrow."], "values": {"formation_energy_eV_per_atom": -0.753, "energy_above_hull_meV_per_atom": 0, "cohesive_energy_eV_per_atom": 3.52, "band_gap_eV": 0.73, "gap_is_direct": false, "least_direct_gap_eV": 0.88, "density_g_per_cm3": 6.18, "volume_Å3_per_atom": 32.72, "magnetic_order": "none", "formation_energy_with_spin_orbit_eV_per_atom": -0.745, "band_gap_with_spin_orbit_eV": 0.7, "least_direct_gap_with_spin_orbit_eV": 0.86, "dimensions_of_bonding": 3, "is_polar": false, "nearest_neighbours_Å": {"Pd–Te": 2.63, "Cs–Te": 3.95}, "neighbours": {"Cs": "8 Te (2 at 3.95, 4 at 3.97 and 2 at 3.98 Å)", "Pd1": "4 Te at 2.63 Å [PdTe₄ square, angles 82 to 98°]", "Pd2": "4 Te at 2.63 Å [PdTe₄ square, angles 82 to 98°]", "Te": "3 Pd at 2.63 Å and 4 Cs (1 at 3.95, 2 at 3.97 and 1 at 3.98 Å)"}, "shortest_distances_of_other_pairs_Å": {"Pd–Pd": 3.43}, "lowest_mixture_of_other_formulas": [{"formula": "CsPd2Te3", "space_group": "R-3m", "share_of_atoms": 0.444, "formation_energy_eV_per_atom": -0.64, "structure_is_from": "Alexandria"}, {"formula": "Cs2PdTe2", "space_group": "Immm", "share_of_atoms": 0.37, "formation_energy_eV_per_atom": -0.978, "structure_is_by_analogy": true}, {"formula": "Pd3Te2", "space_group": "R32", "share_of_atoms": 0.185, "formation_energy_eV_per_atom": -0.389, "structure_is_from": "OQMD"}], "energy_above_that_mixture_meV_per_atom": -35}, "structure": {"cell": {"a": 6.856, "b": 11.905, "c": 14.433}, "sites": [["Cs", "8i", 0, 0, 0.3569], ["Pd", "4a", 0, 0, 0], ["Pd", "8e", 0.25, 0.25, 0], ["Te", "16m", 0, 0.1667, 0.1201]], "relaxed_in": "r²SCAN+rVV10", "before_relaxation": {"source": "a calculated one, made by putting other elements into a structure from the Materials Project or the Crystallography Open Database and relaxing it with the learned potential PET-OMat", "space_group": "Fmmm", "cell": {"a": 7.08, "b": 12.148, "c": 15.261}, "sites": [["Cs", "8i", 0, 0, 0.3536], ["Pd", "4a", 0, 0, 0], ["Pd", "8e", 0.25, 0.25, 0], ["Te", "16m", 0, 0.1672, 0.112]]}}, "notes_on_the_results": {"notes": ["Through its 4 Te, each Pd shares edges with 4 Pd. That count leaves out Cs.", "The relaxed crystal is itself among the listed phases, one built by analogy with a form of Cs₂Pd₃Se₄.", "No moments survive from a start with parallel spins.", "The band gap is indirect, from a point near k = (0.64, 0, 0) to a point near k = (0.44, 0, 1). The least direct gap lies at a point near k = (0.69, 0, 0). Here k is in the reciprocal axes of the conventional cell."], "on_the_method": {"known_error": "On compounds with a large volume per atom in our tests, it missed measured formation enthalpies by 0.06 eV per atom and volumes by 1.7% on average. Its competing phases and elements may have used any of our builds. Put on one zero, their energies agreed within 0.13 meV per atom in nine of ten, but about one magnetic run in fifty ended in another state."}}, "run_times": {"relaxation_and_ground_state": ["r²SCAN+rVV10 single point, 4 runs (9 atoms): from 8 s (45 k-points) to 21 s (160 k-points) on 4 vCPUs, summing to 70 s.", "r²SCAN+rVV10 relaxation (9 atoms, 63 k-points, 5 steps): 23 s on 4 vCPUs (Intel Xeon Platinum 8488C).", "r²SCAN+rVV10 single point with band energies, 3 runs (9 atoms, 96 k-points): from 16 s (bands at 29 k-points) to 53 s (bands at 97 k-points) on 4 vCPUs (Intel Xeon), summing to 93 s.", "r²SCAN+rVV10+SOC single point with band energies (9 atoms, 45 k-points, bands at 14 k-points): 67 s on 4 vCPUs (AMD EPYC 7R43).", "Together these used 17 vCPU-minutes."]}}